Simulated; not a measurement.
{"formula": "IrSb2", "space_group": "P2_1/c", "property": "point defect", "of": {"defect": "Sn on Sb's site", "site": ["Sb", "4e", 0.3505, 0.1338, 0.6223]}, "method": {"name": "DD-RSH-CAM supercell at one k-point, with the atoms held where r²SCAN left them after a search in PBEsol, and corrected for its size", "program": "VASP 6.6.1, with our DFT code for the band gap and the permittivities, and pydefect 0.10.1 for the correction", "known_error": "Four deep acceptors' levels were 0.4 to 1.2 eV deeper than measured."}, "notes": ["Charges from +1 to −1 were calculated, in a supercell of 48 atoms whose images lie 9.8 Å apart. There, at one mean-value k-point, away from Γ, VASP relaxed nine defect structures with PBEsol, and then, with r²SCAN, the best at each charge that the defect held. A relaxation stops, often at its first step in the second functional, once it is predicted to gain under 4 meV more in the first or 8 meV in the second, and that gain is counted. One that runs out of steps may have up to 50 meV left. The size correction (after Kumagai and Oba) uses a static permittivity of 29 to 31 by axis. Of two sites it is on the one that is lowest at a charge of −1, by 0.01 eV in PBEsol. Its other charges were started only there, and on another site its levels may differ.", "This method can miss carriers that trap themselves on low-spin Co in its oxides, so it may miss one on Ir here, and a shallow level may in truth be deep.", "Only the nearest neighbours are listed, so longer bonds may be left out.", "A shallow level's depth isn't the hybrid's own, since the model takes its mass and permittivity from the study in r²SCAN."], "caution": "Some of these results are doubtful; see the notes after them.", "structure": {"cell": {"a": 6.647, "b": 6.594, "c": 6.746, "beta": 114.76}, "sites": [["Ir", "4e", 0.2287, 0.0007, 0.21], ["Sb", "4e", 0.1555, 0.6372, 0.3225], ["Sb", "4e", 0.3505, 0.1338, 0.6223]], "relaxed_in": "r²SCAN", "starting_structure": "a calculated one from the Materials Project"}, "values": {"host_band_gap_eV": 0.54, "stable_charges": [0, -1], "transition_levels": [{"charges": "0/-1", "above_valence_band_eV": 0.0, "below_conduction_band_eV": 0.54, "kind": "shallow acceptor"}]}, "ground_state": {"method": "r²SCAN", "program": "our DFT code", "energy_above_hull_meV_per_atom": 0, "magnetic_order": "none"}, "notes_on_the_results": {"notes": ["VASP then ran DD-RSH-CAM on two of the defect's structures and on the perfect cell, with the atoms held. Those are the states that were stable in r²SCAN or might become so, and the hybrid hasn't tested any other charge. The valence-band top is the perfect cell's highest level, moved by r²SCAN's step from its k-point to the true top, and the gap of 0.5 eV is DD-RSH-CAM's by our DFT code. These values leave out spin–orbit coupling, which widens the ground state's gap by 0.04 eV. DD-RSH-CAM's share of exact exchange falls from 100% at short range to 5% at long range, which is the inverse of the crystal's electronic permittivity, and is half way between at 0.4 Å. Where a band edge is made of d levels whose shell isn't full, DD-RSH-CAM's gap can be far too wide: by 1 to 3 eV in the monoxides from MnO to NiO (Liu et al., 2020, J. Phys.: Condens. Matter 32, 015502). In our tests it is 0.7 eV too wide in TiO₂, whose shell is empty, and in LiCoO₂, whose cobalt has no moment, it is 6.5 eV where HSE06 gives 4.2.", "As the Fermi level rises through the gap, the defect's charge goes from 0 to −1. (0/−1) is shallow: no deeper state of its hole was found, and a hydrogen-like model with a calculated band mass of 0.29 free-electron masses binds it by under 0.01 eV. No positive state was found to be stable in the gap.", "Counting from the valence-band top, the study from r²SCAN's energies, in HSE06's gap of 0.8 eV, has (0/−1) shallow, under 0.01 eV from the valence-band top by a hydrogen-like model.", "At a charge of −1, it has 3 Ir at 2.68 to 2.74 Å and 1 Sb at 2.86 Å, where Sb had 3 Ir at 2.69 Å and 1 Sb at 2.86 Å.", "In DD-RSH-CAM some of the charge is in a band at a charge of 0, so that state is left out.", "These further numbers aren't settled. A state at a charge of 0 isn't counted, since some of the charge is in a band. If it is counted, then by DD-RSH-CAM's own states, at 0 and −1, (0/−1) lies 0.09 eV above the valence-band top. The energy of so spread a hole depends on the cell. At its one k-point, the perfect crystal's highest filled level lies 0.11 eV below the valence-band top, and the hole gains up to 0.09 eV by exchange with itself.", "The remaining notes are on the crystal's structure and ground state.", "An estimate puts this formula's other structure higher. It rests on a stored DFT result in ABINIT's r²SCAN, shifted by a fit to the scale of our DFT code's r²SCAN. Only the shift depends on a structure that a learned potential relaxed.", "Without spin–orbit coupling, a narrow gap in r²SCAN of a compound of Sb, Te, Hg or Tl can be too wide as well as too narrow."]}, "run_times": {"this_property": ["Our DFT code, r²SCAN DFPT permittivity and Born charges with their ground state (12 atoms, 96 k-points, 288-point k-mesh for the density and further k-points of its own for the field's response): 3.0 min on 16 vCPUs (AMD EPYC).", "Our DFT code, RPA@r²SCAN dielectric matrix at one q-point with its ground state (12 atoms, 4 k-points, 1,120 empty bands, 150 eV screening cutoff): 45 s on 16 vCPUs (AMD EPYC).", "Our DFT code, DD-RSH-CAM single point (12 atoms, 64 k-points): 3.2 min on 16 vCPUs (AMD EPYC).", "Our DFT code, DD-RSH-CAM's screened stand-in single point with band energies (12 atoms, 64 k-points, bands at 8 k-points): 6.0 min on 16 vCPUs (AMD EPYC).", "Our DFT code, r²SCAN single point (12 atoms, 32 k-points): 9 s on 4 vCPUs (AMD EPYC).", "Our DFT code, HSE06 single point with band energies (12 atoms, 64 k-points, bands at 8 k-points): 5.0 min on 16 vCPUs (AMD EPYC).", "Our DFT code, r²SCAN single point with band energies (12 atoms, 72 k-points, bands at 4 k-points): 14 s on 4 vCPUs (AMD EPYC).", "Our DFT code, r²SCAN DFPT Γ-point phonons, permittivity and Born charges with their ground state (12 atoms, 96 k-points, 288-point k-mesh for the density and further k-points of its own for the field's response): 4.4 min on 16 vCPUs (AMD EPYC).", "pydefect, finite-size charge corrections, 9 runs: 2 to 3 s each on 4 vCPUs, summing to 22 s.", "Its runs, timed or not, include those on the perfect crystal, and the semilocal search for the defect's structures."]}}